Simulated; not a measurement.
{"formula": "Zn2SiO4", "space_group": "Pnma", "property": "spin–orbit splittings at the band edges", "method": {"name": "r²SCAN with spin–orbit coupling", "program": "dft", "known_error": "In our tests on 11 semiconductors with no atom heavier than tellurium, r²SCAN's split-off energies were typically 5% under the measured ones (in Carrier and Wei, arXiv:cond-mat/0403409), while its gaps are usually too narrow, and its spin splittings have had only one test against measurement (Sakano et al., arXiv:1205.3005)."}, "notes": ["The bands, and so the gap, were made self-consistent with spin–orbit coupling, with no atom moved.", "The crystal has an inversion, which with time reversal keeps every level twofold, so no band's spins are split.", "The remaining notes are on the crystal's structure and ground state.", "The measured crystal that matches it was made under high pressure, and may be only metastable at normal pressure.", "A real form can lie above another if it is made at high pressure or temperature. DFT can also misrank two forms, as r²SCAN puts rutile above anatase, and hcp Co above bcc.", "The gap in r²SCAN is typically 20 to 30% too narrow, by our tests."], "caution": "The crystal's structure or ground state is in some doubt; see the notes after the results.", "structure": {"cell": {"a": 10.277, "b": 6.659, "c": 5.064}, "sites": [["Zn", "8d", 0.156, 0.0004, 0.1757], ["Si", "4c", 0.4079, 0.25, 0.1768], ["O", "4c", 0.0607, 0.25, 0.2384], ["O", "4c", 0.3877, 0.25, 0.8568], ["O", "8d", 0.1628, 0.5498, 0.7951]], "relaxed_in": "r²SCAN", "starting_structure": "a measured one from the Crystallography Open Database"}, "values": {"r²SCAN_gap_without_the_coupling_eV": 3.37, "r²SCAN_gap_with_the_coupling_eV": 3.37, "valence_top_at": "Γ", "conduction_bottom_at": "Γ", "valence_spin_splitting_meV": 0, "valence_spin_splitting_coefficient_α_eV_Å": 0, "conduction_spin_splitting_meV": 0, "conduction_spin_splitting_coefficient_α_eV_Å": 0}, "measured": ["Measured on Zn2SiO4 (willemite, R-3): band gap 5.4 eV."], "ground_state": {"method": "r²SCAN", "program": "dft", "energy_above_hull_meV_per_atom": 14, "magnetic_order": "none"}, "notes_on_the_results": {"notes": ["Without the coupling, neither edge is a threefold level that lies clear of the other bands, so no split-off energy is given.", "The remaining notes are on the crystal's structure and ground state.", "The crystal lies 14 meV per atom above another structure of this formula, a measured one (COD 9007627) in space group R-3."]}, "run_times": {"this_property": ["r²SCAN+SOC single point with band energies (28 atoms, 36 k-points, with a search for the band edges): 5.9 min on 16 vCPUs (AMD EPYC)."]}}